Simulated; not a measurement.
{"formula": "Zr5Co19P12", "space_group": "P-62m", "property": "Bader charges", "method": {"name": "r²SCAN, with Bader's analysis of the density", "program": "our DFT code", "known_error": "In our tests on over 100 crystals, our DFT code's and VASP's mean charges of an element differed by 0.01 e in the median, and by about 0.3 e at most, in perchlorates, where our DFT code's match a calculation with all the electrons."}, "notes": ["Sites are numbered by element in the order of the structure's list, and are given only where an element's atoms differ by 0.05 e or more.", "A Bader charge is not an oxidation state: in a salt it's usually smaller, and in an alloy it also counts how the atoms share the space.", "Our own script averages the atoms' charges, and gives any maximum of the density on a bond between two like atoms of a non-metal or metalloid to those atoms.", "Electrons between the atoms, as in an electride, count as an atom's unless the density has a maximum there.", "The remaining notes are on the crystal's structure and ground state.", "r²SCAN can give a metal moments that are too large, or that the real one lacks, and can choose the wrong order."], "structure": {"cell": {"a": 11.716, "c": 3.605}, "sites": [["Zr", "2c", "1/3", "2/3", 0], ["Zr", "3g", 0.1845, 0, 0.5], ["Co", "1a", 0, 0, 0], ["Co", "3f", 0.5521, 0, 0], ["Co", "3g", 0.7157, 0, 0.5], ["Co", "6j", 0.1792, 0.8013, 0], ["Co", "6k", 0.1256, 0.4842, 0.5], ["P", "3f", 0.3627, 0, 0], ["P", "3f", 0.8222, 0, 0], ["P", "6k", 0.1677, 0.6858, 0.5]], "relaxed_in": "r²SCAN", "starting_structure": "a calculated one from the Materials Project"}, "values": {"mean_charges_e": {"Zr": 1.75, "Co": 0.03, "P": -0.77}, "charges_of_unlike_sites_e": {"Co1": -0.63, "Co2": 0.42, "Co3": -0.02, "Co4": -0.03, "Co5": 0.03, "P1": -0.8, "P2": -0.85, "P3": -0.71}, "mean_basin_volumes_Å3": {"Zr": 12.6, "Co": 10.5, "P": 13.9}}, "ground_state": {"method": "r²SCAN", "program": "our DFT code", "energy_above_hull_meV_per_atom": 0, "magnetic_order": "ferromagnetic"}, "run_times": {"this_property": ["Our DFT code, r²SCAN single point with Bader charges (36 atoms, 350 k-points, spin-polarised): 9.4 min on 16 vCPUs (Intel Xeon)."]}}